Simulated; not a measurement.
{"formula": "KCuCl3", "space_group": "P2_1/c", "property": "relaxed structure and formation energy", "method": {"name": "r²SCAN", "program": "dft", "known_error": "On oxides and halides in our tests, it missed measured formation enthalpies by 0.07 eV per atom and volumes by 1% on average. Its competing phases and elements may have used any of our builds. Put on one zero, their energies agreed within 0.13 meV per atom in nine of ten, but about one magnetic run in fifty ended in another state."}, "notes": ["A learned potential took the relaxation's first steps, and DFT finished it. No distortion of lower symmetry was looked for, except any that an order of spins or orbitals brings, so the crystal may be unstable against one.", "The hull is built from a list of measured and predicted phases of these elements, in the same method. Most of those were relaxed by a learned potential and then loosely by DFT, which in a few left the potential's cell as it was.", "In our tests the cohesive energies of 22 transition metals missed by 0.4 eV per atom on average, and a compound carries its elements' errors in proportion.", "A label such as Cl1 counts that element's sites, in the structure's order.", "The formation energy is relative to bcc K, fcc Cu and Cl₂ molecules.", "r²SCAN can choose the wrong magnetic order, or give one to a crystal that really has none."], "caution": "Some of these results are doubtful; see the notes after them.", "values": {"formation_energy_eV_per_atom": -1.369, "energy_above_hull_meV_per_atom": 0, "cohesive_energy_eV_per_atom": 3.1, "band_gap_eV": 1.3, "gap_is_direct": false, "least_direct_gap_eV": 1.32, "density_g_per_cm3": 2.86, "volume_Å3_per_atom": 24.26, "magnetic_order": "antiferromagnetic", "kind_of_order_is_decided_in_this_method": true, "net_moment_μB_per_formula_unit": 0.0, "dimensions_of_bonding": 3, "is_polar": false, "nearest_neighbours_Å": {"Cu–Cl": 2.25, "K–Cl": 3.1}, "neighbours": {"K": "9 Cl at 3.10 to 3.69 Å", "Cu": "6 Cl (4 at 2.25 to 2.33 and 2 at 2.97 to 3.13 Å) [CuCl₆ octahedron, uneven bonds, angles 81 to 101°]", "Cl1": "3 Cu (1 at 2.31, 1 at 2.33 and 1 at 3.13 Å, the nearest two 96° apart) and 2 K at 3.30 and 3.69 Å", "Cl2": "1 Cu at 2.25 Å and 4 K at 3.10 to 3.48 Å", "Cl3": "2 Cu at 2.27 and 2.97 Å and 3 K (1 at 3.17, 1 at 3.20 and 1 at 3.21 Å)"}, "shortest_distances_of_other_pairs_Å": {"Cu–Cu": 3.45, "K–Cu": 3.93}, "lowest_mixture_of_other_formulas": [{"formula": "K3Cu2Cl7", "space_group": "Ccce", "share_of_atoms": 0.8, "formation_energy_eV_per_atom": -1.509, "structure_is_by_analogy": true}, {"formula": "CuCl2", "space_group": "C2/m", "share_of_atoms": 0.2, "formation_energy_eV_per_atom": -0.755, "structure_is_from": "the Materials Project"}], "energy_above_that_mixture_meV_per_atom": -10}, "measured": ["Measured at an unlisted temperature: a = 4.029 Å, b = 13.785 Å, c = 8.736 Å and β = 97.33° (Willett et al., Journal of Chemical Physics 38, 2429, 1963; COD 1528208). The relaxed volume is 0.8% larger. In the measured cell, the relaxed fractional coordinates put every atom within 0.02 Å of its measured place.", "Measurements find no magnetic order, by inelastic neutron scattering (with its spins paired in weakly coupled dimers; Cavadini et al., European Physical Journal B, 1999).", "Measured: density 2.86 g/cm³ (monoclinic).", "Measured: formation enthalpy -667 kJ/mol (single crystal, 298.15 K).", "Measured: formation enthalpy -667 kJ/mol, or -1.38 eV/atom (single crystal, 298.15 K).", "Measured: volume 24.06 Å³/atom (diffraction)."], "structure": {"cell": {"a": 4.058, "b": 13.79, "c": 8.744, "beta": 97.35}, "sites": [["K", "4e", 0.2186, 0.1698, 0.4426], ["Cu", "4e", 0.2421, 0.5496, 0.6575], ["Cl", "4e", 0.1776, 0.0983, 0.0336], ["Cl", "4e", 0.2739, 0.6989, 0.7629], ["Cl", "4e", 0.3227, 0.5085, 0.1784]], "relaxed_in": "r²SCAN", "before_relaxation": {"source": "a measured one from the Crystallography Open Database", "space_group": "P2_1/c", "cell": {"a": 4.029, "b": 13.785, "c": 8.736, "beta": 97.33}, "sites": [["K", "4e", 0.2175, 0.1708, 0.4431], ["Cu", "4e", 0.2408, 0.5498, 0.6575], ["Cl", "4e", 0.1797, 0.0987, 0.0337], ["Cl", "4e", 0.2754, 0.6988, 0.763], ["Cl", "4e", 0.3218, 0.5074, 0.1783]]}}, "notes_on_the_results": {"notes": ["Through its 6 Cl, Cu shares edges with 4 Cu. That count leaves out K.", "Only estimates put some other structures of this formula higher, so one may still be lower. They rest partly on stored DFT results in the DFT code's r²SCAN+rVV10, shifted by a fit to the scale of the DFT code's r²SCAN, and partly on structures that a learned potential relaxed, and DFT didn't. Of those with another symmetry than this one, the nearest are in space groups Pm-3m and Pbcn, and are estimated to lie about 20 and 20 meV per atom higher.", "The relaxed crystal is itself among the listed phases, one from the Materials Project, and the Materials Project or the COD lists a sample in its space group.", "The band gap is indirect, from the zone-boundary point k = (0, 0, 0.5) to the zone-boundary point k = (0.5, 0, 0). The least direct gap lies at the zone-boundary point k = (0, 0, 0.5). Here k is in the reciprocal axes of the conventional cell.", "Without a U, the gap in r²SCAN of a compound with moments on an open d shell can be several times too narrow."]}, "run_times": {"relaxation_and_ground_state": ["r²SCAN single point, 8 runs (20 atoms): from 18 s (20 k-points, light settings) to 54 s (20 k-points, spin-polarised, light settings) on 4 vCPUs (AMD EPYC), summing to 4.8 min.", "r²SCAN single point, 13 runs (spin-polarised): from 8 s (20 atoms, 20 k-points, light settings) to 46 s (20 atoms, 84 k-points) on 16 vCPUs (AMD EPYC), summing to 4.1 min.", "r²SCAN relaxation, 2 runs (20 atoms, 20 k-points, spin-polarised): 16 s (5 steps) and 27 s (4 steps) on 16 vCPUs (AMD EPYC).", "r²SCAN single point with band energies, 2 runs (20 atoms, 84 k-points, spin-polarised): 49 s (bands at 42 k-points) and 89 s (bands at 90 k-points) on 16 vCPUs (AMD EPYC).", "Together these used 2.2 vCPU-hours."]}}